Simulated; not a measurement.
{"formula": "PdAuBi2", "space_group": "P-3m1", "property": "optical response and colour of a metal", "method": {"name": "r²SCAN", "program": "dft", "known_error": "In our tests on 21 metals, its reflectance near 633 nm missed the measured one by 4 percentage points in the median, but by 19 to 28 in copper, TiN and AuAl₂, and in an earlier test by 38 in VN."}, "notes": ["The spectrum is that of independent particles, without local fields or spin–orbit coupling. The free electrons' damping isn't calculated, but taken as 0.1 eV. The transitions between bands are smeared by 0.1 eV, and their lifetimes, which would smooth peaks and dips, are left out.", "A reflectance is a flat surface's at normal incidence, and the colour is that of its mirror reflection in daylight. They and ε are means over polarisations. The film is free-standing and has that mean ε, and the sunlight is AM1.5G. The sphere is far smaller than the wavelength, and a value for a range is a mean over photon energy.", "r²SCAN puts the filled d bands of Au too high, so any transitions from them begin too low, in a true metal by some tenths of an eV.", "The lowest plasmon is taken as the first energy at which ε₁ rises through zero with an ε₂ under 2, or under 5 if that zero is sharp. The strongest peak of energy loss can lie far higher. Over 8 eV ε₁ often grazes zero, so the plasmon can be many eV wide, and another zero could have counted. Its energy hasn't been tested against measurement."], "structure": {"cell": {"a": 4.452, "c": 5.634}, "sites": [["Pd", "1a", 0, 0, 0], ["Au", "1b", 0, 0, 0.5], ["Bi", "2d", "1/3", "2/3", 0.225]], "relaxed_in": "r²SCAN", "starting_structure": "a calculated one from the Open Quantum Materials Database"}, "values": {"unscreened_plasma_energy_of_free_electrons_eV": 6.29, "least_unscreened_plasma_energy_over_polarisations_eV": 5.29, "polarisation_of_plasmon_and_onset": "across c", "lowest_plasmon_eV": 12.12, "interband_onset_eV": null, "reflectance_percent": {"450 nm": 62, "550 nm": 67, "633 nm": 71, "650 nm": 72}, "permittivity_at_633_nm": {"ε1": -14, "ε2": 18}, "interband_ε2": {"0.5 eV": 59, "0.75 eV": 70, "1 eV": 50, "1.25 eV": 35, "1.5 eV": 31, "2 eV": 17, "3 eV": 11, "5 eV": 5.8}, "plasmonic_quality_−ε1/ε2_at_633_nm": 0.8, "colour_CIELAB": {"L*": 85, "a*": 2, "b*": 4, "C*": 4}, "sunlight_absorbed_by_an_opaque_piece_percent": 28, "daylight_through_a_10_nm_film_percent": 24, "width_of_hyperbolic_range_eV": 0.0, "absorption_of_a_small_sphere_in_water_um2_per_um3": {"400 to 700 nm": 15, "700 to 1350 nm": 3.1}, "mean_interband_ε2_from_800_to_2500_nm": 49}, "ground_state": {"method": "r²SCAN", "program": "dft", "energy_above_hull_meV_per_atom": 0, "magnetic_order": "none"}, "notes_on_the_results": {"notes": ["The free electrons' plasma energy is 6.29 eV (6.7 across c and 5.3 along c). The plasmon is given for light polarised across c, where the crystal conducts best. With the transitions between bands, the lowest plasmon lies at 12.12 eV, where that polarisation's ε₁ rises through zero and ε₂, with the free electrons' part, is 1.4.", "Up to 8 eV, the mean ε₂ of the transitions between bands has a local peak of 71 at 0.8 eV. For light polarised across c, the ε₂ of the transitions between bands is already over 1 at 0.3 eV, the lowest energy that is looked at, so no onset is given. A clear window, in which it stays under 1 just above the plasmon, is looked for only where the plasmon lies under 5 eV.", "At 633 nm, depending on the polarisation, it reflects 73% across c and 66% along c, a contrast of 6 points by the unrounded values.", "The absorption of a small sphere of it in water has no strong, clear peak between 0.5 and 5 eV, but rises to 84 μm² per μm³ by 5 eV. The sphere's plasmon needs ε₁ near −3.5 and a small ε₂."]}, "run_times": {"this_property": ["r²SCAN single point with independent-particle optics (4 atoms, 800 k-points, 33 empty bands): 23 min on 4 vCPUs (AMD EPYC)."]}}